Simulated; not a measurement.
{"title": "The residual resistivity of Al (fcc) with Ru on sites of Al, 2.9 for each 100 of all its sites", "composition, at.%": {"Al": 97.1, "Ru": 2.9}, "the perfect crystal": "Al (fcc), Fm-3m (225)", "series": ["The residual resistivity of Al (fcc) with Ru on sites of Al", "The residual resistivity of Al (fcc) with defects, about 3 for each 100 of all the crystal's sites", "The residual resistivity of metals with Ru on sites of the host, about 3 for each 100 of all the crystal's sites"], "method": "The Kubo–Greenwood formula, summed by our own script on the levels and velocities of plane-wave PAW DFT in VASP 6.6.1, in r²SCAN, PBEsol and LDA, all on structures that PBEsol relaxed at 400 eV on 2×2×2 k-points. Each method has one self-consistent run on each cell, on 8 other inequivalent k-points, at 400 eV, with a Gaussian smearing of 0.1 eV and the PBE PAW datasets Al and Ru. The runs have no spin, and no moments were tried. A periodic cell conducts perfectly by itself, so each one's conductivity, as a mean over directions, was summed with an added scattering rate η of 0.1 to 0.5 eV (a Lorentzian's half width), and fitted to 1/(ρ + aη) + cη. The result is the cells' mean ρ, and the extrapolation is our own. The atoms are at rest, so it leaves out phonons, as well as grain boundaries, surfaces, spin–orbit coupling and localisation beyond the cell.", "structures found by": "Three supercells of different shapes each had 208 Al sites. In each, 6 random Al atoms were replaced by Ru. Each cell was shaken and relaxed on the learned potential PET-MAD, and PBEsol then relaxed its atoms and its cell. The disorder is frozen in, and wasn't annealed. We didn't calculate whether the crystal would hold so much, or would hold it in this form, so a real film may instead have other defects, clusters or a second phase.", "our tests": "We compared about 680 of our results with about 3 defects for each 100 sites, in PBEsol, with the dilute limit by another method and program, which they needn't match exactly. In hosts with ample carriers, about 530 defects with no spin gave a median of 0.99 times that limit, with four fifths between 0.78 and 1.22 times, and all between 0.3 and 2.5. Another 70 weak scatterers, whose limit is under 5 µΩ·cm, gave 0.8 to 2.3 times, and 34 that were run with spin 0.2 to 1.9. In semimetals and other hosts with few carriers, 46 gave 0.1 to 3.3 times. That leaves out the cases that we call unresolved and ten whose guests lay in another place, and no larger amount was compared. The functionals share these errors, so their spread is no bound on them.", "lab check": "This method narrowly passed its lab check on crystals. r²SCAN (or PBEsol, for three with moments) was off by a factor of 1.32 on average, where our limit for passing is 1.35, against the measured residual resistivities of 21 crystals with 2 to 26% of vacancies or solutes. It gave 0.6 to 1.3 times the measured value, but 3.5 times for one nitride whose perfect crystal is unstable. It put in the right order all ten pairs that differ only in amount, and whose measured values differ by over 20%. None had interstitials or exchanged atoms, and none was of NiAl, TiN, Ru, Mo, Rh or Ir.", "results": {"r²SCAN": {"the residual resistivity, in µΩ·cm": 14.9, "the same from each cell alone, µΩ·cm": [14.9, 16.5, 13.4], "the same from η of 0.2 to 0.6 eV, µΩ·cm": 16.1, "the same for the perfect crystal, which should give zero, µΩ·cm": 0.0, "states at the Fermi level, per eV and atom": 0.36, "the perfect crystal's states there": 0.41}, "PBEsol": {"the residual resistivity, in µΩ·cm": 14.4, "the same from each cell alone, µΩ·cm": [15.2, 15.4, 12.5], "the same from η of 0.2 to 0.6 eV, µΩ·cm": 15.4, "the same for the perfect crystal, which should give zero, µΩ·cm": 0.1, "states at the Fermi level, per eV and atom": 0.39, "the perfect crystal's states there": 0.43}, "LDA": {"the residual resistivity, in µΩ·cm": 14.1, "the same from each cell alone, µΩ·cm": [15.1, 14.9, 12.2], "the same from η of 0.2 to 0.6 eV, µΩ·cm": 15.1, "the same for the perfect crystal, which should give zero, µΩ·cm": 0.1, "states at the Fermi level, per eV and atom": 0.39, "the perfect crystal's states there": 0.42}}, "the methods' range, as % of their mean": 6, "the resistivity over the number of defects for each 100 of all the sites, µΩ·cm": {"r²SCAN": 5.2, "PBEsol": 5.0, "LDA": 4.9}, "each element's rough share of the states at the Fermi level within the atoms' spheres, in r²SCAN, %": {"Al": 78, "Ru": 22}, "the relaxed cells, in PBEsol": {"density, g/cm³": 3.04, "the perfect crystal's density, g/cm³": 2.76, "swelling over the perfect crystal with as many sites, % by volume (unsure by 0.5 points or more)": -1.7, "the largest principal strain of any cell against the perfect crystal, at equal volumes, % (unsure by up to 2 points)": 0.5, "rms move of the atoms from their sites, Å": 0.07, "shortest and typical distance from an atom of the first element to the nearest of the second, Å": {"Ru–Ru": [3.1, 4.38], "Ru–Al": [2.61, 2.7], "Al–Al": [2.62, 2.79]}}, "the first cell": {"vectors, Å": [[3.994, -10.014, 10.033], [3.962, -7.972, -11.988], [13.941, 6.002, 0.009]], "atoms, Å": [["Al", 17.86, -4.01, -10.01], ["Al", 17.88, -5.95, -8.08], ["Al", 17.91, -7.95, -6.01], ["Al", 15.93, -11.97, -3.96], ["Al", 17.91, -9.99, -3.97], ["Al", 19.91, -8.0, -3.98], ["Al", 15.92, -14.08, -1.99], ["Al", 17.9, -12.05, -1.95], ["Al", 19.91, -10.01, -1.96], ["Al", 11.84, -6.03, -9.97], ["Al", 13.93, -4.07, -10.02], ["Al", 15.9, -1.97, -10.01], ["Al", 9.91, -9.97, -8.03], ["Al", 11.92, -7.98, -8.02], ["Al", 13.97, -5.98, -8.04], ["Al", 15.91, -4.04, -8.06], ["Al", 9.93, -11.96, -5.99], ["Al", 11.95, -9.97, -6.0], ["Al", 13.94, -7.96, -6.02], ["Al", 15.92, -5.98, -5.96], ["Al", 17.87, -3.98, -6.01], ["Al", 9.96, -14.0, -3.95], ["Al", 11.94, -11.97, -3.98], ["Al", 13.93, -9.98, -3.98], ["Al", 15.92, -7.99, -3.98], ["Al", 17.92, -5.99, -3.98], ["Al", 9.98, -16.04, -1.96], ["Al", 11.97, -13.94, -1.98], ["Al", 13.96, -11.99, -1.98], ["Al", 15.93, -9.99, -1.96], ["Al", 17.92, -8.0, -1.97], ["Al", 15.93, -12.02, 0.05], ["Al", 17.91, -10.0, 0.04], ["Al", 19.93, -8.01, 0.04], ["Al", 6.13, -8.06, -10.05], ["Al", 7.94, -5.99, -10.05], ["Al", 9.93, -4.01, -10.02], ["Al", 5.97, -9.98, -8.05], ["Al", 7.95, -8.06, -7.99], ["Al", 9.88, -6.03, -8.01], ["Al", 11.95, -4.01, -8.0], ["Al", 13.96, -2.0, -7.98], ["Al", 15.93, 0.01, -8.01], ["Al", 5.97, -11.95, -6.01], ["Al", 7.94, -9.98, -5.92], ["Al", 9.93, -8.0, -6.0], ["Al", 11.93, -5.98, -6.0], ["Al", 13.96, -3.97, -6.0], ["Al", 15.93, -1.92, -5.94], ["Al", 7.94, -11.99, -3.97], ["Al", 9.95, -9.99, -3.96], ["Al", 11.94, -7.98, -3.98], ["Al", 13.93, -5.97, -3.97], ["Al", 15.93, -4.01, -3.98], ["Al", 7.96, -14.01, -1.97], ["Al", 9.95, -11.98, -1.96], ["Al", 11.96, -9.97, -1.96], ["Al", 13.94, -7.98, -1.97], ["Al", 15.93, -5.99, -1.97], ["Al", 17.89, -3.97, -1.99], ["Al", 8.01, -16.05, 0.01], ["Al", 9.97, -14.01, 0.02], ["Al", 11.96, -11.98, 0.04], ["Al", 13.95, -9.99, 0.05], ["Al", 15.94, -7.99, 0.05], ["Al", 17.91, -6.0, 0.05], ["Al", 13.95, -12.0, 2.06], ["Al", 15.94, -10.01, 2.06], ["Al", 17.94, -8.03, 2.07], ["Al", 3.97, -8.01, -8.02], ["Al", 6.0, -6.04, -8.03], ["Al", 7.94, -3.98, -7.98], ["Al", 5.94, -7.98, -5.98], ["Al", 7.94, -5.96, -5.96], ["Al", 9.95, -3.98, -5.98], ["Al", 11.97, -1.96, -5.96], ["Al", 14.0, 0.03, -5.92], ["Al", 5.95, -9.97, -3.98], ["Al", 7.95, -7.97, -3.96], ["Al", 9.96, -5.97, -3.98], ["Al", 11.95, -3.95, -3.98], ["Al", 14.0, -1.9, -3.98], ["Al", 5.97, -11.99, -1.97], ["Al", 7.95, -9.99, -1.96], ["Al", 9.95, -7.97, -1.98], ["Al", 11.95, -5.97, -1.96], ["Al", 13.95, -3.95, -1.99], ["Al", 15.91, -1.93, -2.02], ["Al", 7.97, -12.01, 0.03], ["Al", 9.96, -9.98, 0.04], ["Al", 11.94, -7.98, 0.04], ["Al", 13.93, -5.98, 0.04], ["Al", 15.92, -3.98, 0.03], ["Al", 7.97, -14.05, 2.03], ["Al", 9.94, -12.01, 2.04], ["Al", 11.94, -10.0, 2.05], ["Al", 13.94, -8.0, 2.05], ["Al", 15.94, -6.0, 2.06], ["Al", 17.92, -4.0, 2.05], ["Al", 13.9, -9.99, 4.09], ["Al", 15.96, -8.02, 4.07], ["Al", 17.95, -6.02, 4.08], ["Al", 3.93, -5.98, -5.93], ["Al", 5.92, -4.0, -5.96], ["Al", 7.94, -1.98, -5.97], ["Al", 3.91, -7.94, -3.99], ["Al", 5.98, -5.96, -3.96], ["Al", 7.93, -3.96, -3.96], ["Al", 9.91, -1.95, -3.94], ["Al", 11.89, 0.02, -3.97], ["Al", 14.04, 1.98, -3.96], ["Al", 5.94, -7.97, -1.99], ["Al", 7.95, -5.97, -1.96], ["Al", 9.95, -3.97, -1.97], ["Al", 11.98, -1.94, -1.99], ["Al", 14.02, 0.05, -2.01], ["Al", 5.96, -9.99, 0.03], ["Al", 7.95, -7.99, 0.03], ["Al", 9.94, -5.97, 0.04], ["Al", 11.97, -3.97, 0.02], ["Al", 13.95, -1.93, 0.02], ["Al", 15.95, 0.07, 0.09], ["Al", 5.98, -12.02, 2.03], ["Al", 7.97, -10.01, 2.03], ["Al", 9.94, -7.98, 2.04], ["Al", 11.94, -5.99, 2.04], ["Al", 13.95, -4.0, 2.04], ["Al", 15.93, -1.99, 2.05], ["Al", 7.95, -12.03, 4.01], ["Al", 9.95, -10.0, 4.08], ["Al", 11.92, -8.02, 4.03], ["Al", 13.92, -6.03, 4.07], ["Al", 15.93, -4.01, 4.07], ["Al", 13.87, -8.02, 6.11], ["Al", 15.93, -6.04, 6.07], ["Al", 17.96, -4.04, 6.09], ["Al", 2.01, -4.03, -5.92], ["Al", 3.93, -4.0, -3.96], ["Al", 5.92, -1.99, -3.93], ["Al", 7.91, 0.04, -3.86], ["Al", 3.91, -6.03, -2.05], ["Al", 5.87, -3.93, -1.98], ["Al", 7.94, -2.0, -1.92], ["Al", 9.92, 0.09, -1.95], ["Al", 12.0, 1.98, -2.04], ["Al", 13.96, 3.97, -1.95], ["Al", 3.95, -7.98, 0.0], ["Al", 5.94, -5.96, 0.02], ["Al", 7.88, -3.93, 0.03], ["Al", 9.98, -1.94, 0.01], ["Al", 11.96, 0.1, 0.05], ["Al", 14.0, 2.05, 0.06], ["Al", 5.98, -8.01, 2.04], ["Al", 7.94, -5.97, 2.03], ["Al", 9.95, -4.0, 2.02], ["Al", 11.95, -2.01, 2.01], ["Al", 13.9, 0.08, 2.01], ["Al", 6.0, -10.02, 4.05], ["Al", 7.98, -8.0, 4.04], ["Al", 9.97, -6.02, 4.07], ["Al", 11.96, -4.0, 4.04], ["Al", 13.93, -1.98, 4.01], ["Al", 15.93, 0.06, 3.98], ["Al", 6.03, -11.97, 6.09], ["Al", 8.0, -10.05, 6.07], ["Al", 9.98, -8.05, 6.17], ["Al", 11.93, -6.08, 6.12], ["Al", 13.93, -4.05, 6.06], ["Al", 15.93, -2.01, 6.02], ["Al", 13.9, -6.11, 8.06], ["Al", 15.94, -4.04, 8.05], ["Al", 2.07, -3.95, -2.0], ["Al", 5.85, -0.03, -1.92], ["Al", 3.98, -4.01, -0.02], ["Al", 5.61, -1.89, -0.02], ["Al", 7.94, 0.05, -0.04], ["Al", 9.94, 1.99, 0.01], ["Al", 11.93, 3.89, 0.03], ["Al", 3.99, -6.04, 2.04], ["Al", 5.91, -3.9, 1.98], ["Al", 7.95, -1.95, 1.96], ["Al", 10.0, 0.08, 1.98], ["Al", 3.99, -8.02, 4.06], ["Al", 5.96, -5.97, 4.02], ["Al", 7.95, -3.98, 4.0], ["Al", 9.98, -1.97, 3.98], ["Al", 11.95, 0.06, 3.93], ["Al", 6.03, -8.05, 6.07], ["Al", 7.99, -6.01, 6.04], ["Al", 9.98, -4.03, 6.04], ["Al", 11.95, -2.0, 6.01], ["Al", 6.14, -10.1, 8.11], ["Al", 7.95, -8.01, 8.08], ["Al", 10.01, -6.08, 8.06], ["Al", 2.36, -1.91, 0.0], ["Al", 5.97, 1.94, -0.05], ["Al", 2.1, -3.89, 1.97], ["Al", 5.82, -0.06, 1.91], ["Al", 3.99, -3.95, 3.98], ["Al", 4.0, -6.03, 6.04], ["Al", 4.02, -8.07, 8.05], ["Al", 13.97, 5.91, 0.02], ["Ru", 15.93, 0.04, -3.96], ["Ru", 11.95, -8.03, 8.08], ["Ru", 3.97, -2.07, -2.13], ["Ru", 11.93, 1.99, 1.99], ["Ru", 3.98, 0.22, -0.02], ["Ru", 4.01, -2.05, 2.14]]}, "run_times": ["relaxations with the learned potential PET-MAD, and not DFT, 4 runs (208 atoms): 49 to 53 s each on 4 vCPUs (AMD EPYC).", "PBEsol relaxation, in VASP, 4 runs (208 atoms): 243 to 1,253 s each on 32 vCPUs (AMD EPYC).", "r²SCAN single point with optical matrix elements, in VASP, 6 runs (208 atoms): 614 to 1,549 s each on 32 vCPUs (AMD EPYC).", "PBEsol single point with optical matrix elements, in VASP, 6 runs (208 atoms): 307 to 1,021 s each on 32 vCPUs (AMD EPYC, Intel Xeon).", "LDA single point with optical matrix elements, in VASP, 6 runs (208 atoms): 200 to 846 s each on 32 vCPUs (AMD EPYC)."]}